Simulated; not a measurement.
{"formula": "CoNi5", "space_group": "P-6m2", "property": "orbital make-up of the electronic states", "method": {"name": "r²SCAN, with Löwdin's projections of the states", "program": "our DFT code", "known_error": "In our tests on 61 crystals, our DFT code and VASP agreed within 0.05 eV on a centre and 1 point on a share nine times in ten, but another choice of orbitals often changes a share by 10 to 60% of itself, and typically moves a centre by 0.1 eV, or by 0.3 for an early metal's d and 0.7 for a metal's p."}, "notes": ["Our DFT code projects the states on free atoms' orbitals, made orthogonal by Löwdin's method, and our own script averages over energy, so counts and shares are approximate.", "A shell's centre is the mean energy of the middle 80% of its filled states, over all its element's atoms, and its marks are the means around their 10% and 90% points. Its count includes its share of the bonds, so a formally empty shell has one too.", "Energies are from the Fermi level, and states are counted down to −12 eV. A shell may have gaps between its marks, so its centre is a mean and needn't be a level. Weight in a distant band can pull a mark far out, and the centre too.", "Densities of states are of both spins, and are converged to about 5%, except beside narrow peaks and in dips. Those at the Fermi level are averaged over about 0.1 eV, so beside a steep edge they take in its tail.", "The rest of the states lies in shells that aren't named, such as most elements' outer s, or in no orbital, as between the atoms. Most metals' empty p shells aren't projected on, so their neighbours' counts and shares take in part of that weight.", "The remaining notes are on the crystal's structure and ground state.", "r²SCAN puts the magnetic metals Cr, Fe and Co too low in energy beside many of their compounds, so one that has been made can seem unstable, most of all where that element is among its competing phases.", "r²SCAN can give a metal moments that are too large, or that the real one lacks, and can choose the wrong order."], "caution": "The crystal's structure or ground state is in some doubt; see the notes after the results.", "structure": {"cell": {"a": 2.456, "c": 12.135}, "sites": [["Co", "1a", 0, 0, 0], ["Ni", "1d", "1/3", "2/3", 0.5], ["Ni", "2g", 0, 0, 0.3328], ["Ni", "2h", "1/3", "2/3", 0.1653]], "relaxed_in": "r²SCAN", "starting_structure": "a calculated one from the Alexandria database"}, "values": {"filled_shells": {"Co 3d": {"electrons_per_atom": 7.7, "centre_eV": -3.1, "lower_mark_eV": -5.3, "upper_mark_eV": -1.1}, "Ni 3d": {"electrons_per_atom": 8.8, "centre_eV": -2.4, "lower_mark_eV": -4.4, "upper_mark_eV": -0.8}}, "states_at_the_fermi_level_per_eV_per_atom": 1.21, "mean_states_per_eV_per_atom_in_ranges_from_the_fermi_level": {"−1.5 to 0 eV": 1.62, "−0.3 to 0 eV": 1.19, "0 to 0.3 eV": 1.33, "0 to 1.5 eV": 0.8}, "shares_at_the_fermi_level_percent": {"Ni 3d": 82, "Co 3d": 11, "the rest": 7}, "states_at_the_fermi_level_per_eV_per_atom_of_its_element": {"Co 3d": 0.78, "Ni 3d": 1.19}}, "ground_state": {"method": "r²SCAN", "program": "our DFT code", "energy_above_hull_meV_per_atom": 34, "magnetic_order": "ferromagnetic"}, "notes_on_the_results": {"notes": ["Within 1.5 eV of the Fermi level the density of states, per eV and atom and averaged over about 0.1 eV, is highest (2.98) at −1.25 eV. Within 1.5 eV of the Fermi level it is lowest (0.32) at the upper end of that range.", "The remaining notes are on the crystal's structure and ground state.", "Another structure of this formula, one from Alexandria in space group P4/mmm, lies 28 meV per atom below the crystal."]}, "run_times": {"this_property": ["Our DFT code, r²SCAN single point with density of states (6 atoms, 768 k-points, 5,766-point k-mesh for the density of states, spin-polarised): 42 s on 16 vCPUs (AMD EPYC)."]}}